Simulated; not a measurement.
{"subject": "Diffusion of one Zn adatom on monolayer MoSe₂", "series": ["Adatoms on monolayer MoSe₂, in which the adatom changes", "Zn adatoms on free-standing monolayers, in which the monolayer changes"], "substrate": "The cell has Mo₁₆Se₃₂ and one adatom, in 13.22 × 13.22 Å at 60°, and is 18.8 Å high. The sheet is free-standing, with no atom held, and its unstrained r²SCAN+rVV10 lattice constant is 3.304 Å. The clean slab was relaxed in each semilocal method, also from one random shake, which found nothing lower by over 0.02 eV.", "method": {"r²SCAN+rVV10": "Plane-wave PAW in the DFT code, with a cutoff of 450 eV (the middle of a smooth one), 2 × 2 k-points centred on Γ, Gaussian smearing of 0.01 eV extrapolated to zero, and a dipole correction. Spin is collinear, with a free moment. Each site and saddle is converged to 0.03 eV/Å on DFT's own forces, and each saddle's DFT curvature along its path is negative or nearly zero, unless a doubt says otherwise. Forces had an SCF tolerance of 1e-6 eV an atom, which is looser than the default. Each energy had the default, and the program's search for lower electronic states.", "rev-vdW-DF2": "Converged in the same way at its own lattice constant (-0.0%), with a cutoff of 420 eV. Its points began at r²SCAN+rVV10's, and it had no search of its own for other sites or paths.", "PBEsol": "Converged in the same way at its own lattice constant (-1.1%), with a cutoff of 420 eV. Its points began at r²SCAN+rVV10's, and it had no search of its own for other sites or paths.", "HSE06+D3(BJ)": "Single points on r²SCAN+rVV10's structures, at 420 eV, with the search for lower electronic states. D3 has its published weights, under which its coefficients can jump along a path, so the barriers are HSE06's without it. Only each route's highest saddle was repeated.", "search": "The learned potential PET-MAD-S v1.6.0 and then PET-OMat-S v1.0.0, corrected to this case's 13 r²SCAN+rVV10 points, proposed the structures. From 7 unlike places it found 2 sites and traced 1 path between sites. Exchange with the surface's atoms isn't covered. Every energy here is DFT's, but which sites a saddle joins, and the stability of each point in other directions, rest on that corrected potential.", "left_out": "The energies have no zero-point or thermal part, and no spin–orbit coupling. The cell is neutral, and the surface has no defects but those named."}, "known_errors": ["Against 87 measured barriers on flat faces, mostly of metals, r²SCAN+rVV10's median error is 26% (0.08 eV), more often too high than too low, which misses our mark of 20%. Between cases that share an adatom or a substrate and differ by over 0.1 eV, it has the right order in 169 of 186 pairs, with a mean error of 47% of the mean difference. The measurements have errors too, and those of different laboratories sometimes differ severalfold. Only 9 of them aren't on metals (Ge(001), Si(001), TiO2(110), graphene), and there the median error is 31% (0.09 eV), or 26% in PBEsol.", "Against 26 measured adsorption energies of metal atoms, nearly all on metals, r²SCAN+rVV10's median error is 26% (0.53 eV; always guessing the measured median gives 15%), and it binds too strongly in 21. That misses our mark of 10%.", "A harder search from other starts, begun on another potential, was made for 10 random cases of this sort. It changed 1 of 8 barriers by over 0.03 eV (+0.03 eV), and 1 more had a value in only one of the searches. Rearranged structures are only met by chance, and it met one over 0.1 eV below the usual search's lowest in none of those cases. In one its lowest site was 0.4 eV (15%) higher.", "In 5 random cases on sheets, a wider cell changed barriers by a mean of 0.01 eV (2% of their mean size) and at most 0.02 eV, and adsorption energies by a mean of 0.03 eV (1% of their mean size) and at most 0.08 eV. In 1 case the larger cell gave no barrier."], "meanings": "An adsorption energy is from the clean slab and the free atom, and is negative where the atom binds. A barrier for hopping is the highest saddle on the lowest route that was found from the adatom's lowest site to a copy of it, less that site's energy. A structure counts as rearranged, and not as a site, if an atom of the slab has left its place, or if the adatom lies over 2 Å below where it would touch the slab from above (by covalent radii).", "energies_eV": {"barrier for hopping, in the easiest direction": {"r²SCAN+rVV10": 0.024, "rev-vdW-DF2": 0.014, "PBEsol": 0.047, "HSE06": 0.006}, "adsorption energy": {"r²SCAN+rVV10": -0.201, "rev-vdW-DF2": -0.16, "PBEsol": -0.176, "HSE06+D3(BJ)": -0.445}}, "agreement_between_methods": ["The barrier for hopping spans 0.041 eV among these 4 methods, or 180% of their mean size.", "The adsorption energy spans 0.285 eV among these 4 methods, or 116% of their mean size.", "They agree on the sign of each energy that more than one of them gives."], "beyond_DFT": "A repeat in the RPA gave no value, as a run crashed, or ran out of time or memory.", "rates_per_second": {"about": "At 25, 100, 250 and 400 °C, for crossing one copy of that saddle from the site that its barrier counts from, by transition-state theory with no tunnelling or recrossing. Every method takes r²SCAN+rVV10's prefactors, which treat the adatom alone, on a held slab, as a quantum harmonic oscillator. The prefactors haven't been checked against measurements, and an error of 0.1 eV in a barrier changes a rate 49-fold at 25 °C and 5.6-fold at 400 °C.", "hopping, in the easiest direction": {"prefactor": "8.7e11, 8.7e11, 8.7e11, 8.7e11 (from vibrations of 0.8, 0.8 and 1.1 THz at the site, and 0.8 and 1.0 THz across the saddle)", "note": "The barrier is under 3 kT from 25 °C in r²SCAN+rVV10, rev-vdW-DF2, PBEsol and HSE06. The motion is then no longer by separate hops, and the rate is only a scale.", "r²SCAN+rVV10": "3.4e11, 4.1e11, 5.1e11, 5.7e11", "rev-vdW-DF2": "5.0e11, 5.6e11, 6.4e11, 6.8e11", "PBEsol": "1.4e11, 2.0e11, 3.1e11, 3.9e11", "HSE06": "6.9e11, 7.2e11, 7.6e11, 7.8e11", "fastest_over_slowest": "4.9, 3.6, 2.5, 2"}}, "routes_in_r²SCAN+rVV10": {"barrier for hopping, in the easiest direction": "Routes of this height span the whole plane. On the corrected potential one of them has 2 moves, of 1.9 and 1.9 Å, and advances by (1.6, 2.9) Å."}, "sites_and_saddles_in_r²SCAN+rVV10": {"lowest site": {"place": "the site above Mo", "nearest_neighbours_A": "3 Se at 3.31", "height_over_the_clean_slab's_outermost_atom_A": 2.7, "most_displaced_atom_of_the_slab": "Mo, by 0.02 Å", "adatom's_Bader_charge_e": 0.07, "adatom's_Hirshfeld_moment_muB": 0.0, "highest_filled_and_lowest_empty_level_at_the_sampled_k_points_from_the_vacuum_eV": {"r²SCAN+rVV10": [-5.63, -3.91], "HSE06+D3(BJ)": [-5.72, -3.66]}, "atoms_around_the_adatom_A": "Zn 0.00 0.00 0.00; Se 0.00 -1.91 -2.70; Se -1.66 0.96 -2.70; Se 1.66 0.96 -2.70; Mo 0.00 0.00 -4.34; Se -3.31 -1.91 -2.70; Se 3.31 -1.91 -2.70; Se 0.00 3.82 -2.70"}, "saddle of the hop": {"energy_over_the_lowest_site_eV": 0.024, "place": "0.5 Å from a hexagon's centre", "nearest_neighbours_A": "2 Se at 3.35, 1 Se at 3.75", "height_over_the_clean_slab's_outermost_atom_A": 2.87, "most_displaced_atom_of_the_slab": "Se, by 0.01 Å", "adatom's_Bader_charge_e": 0.06, "adatom's_Hirshfeld_moment_muB": 0.0, "highest_filled_and_lowest_empty_level_at_the_sampled_k_points_from_the_vacuum_eV": {"r²SCAN+rVV10": [-5.65, -3.9], "HSE06+D3(BJ)": [-5.75, -3.65]}, "adatom's_rough_share_of_the_motion_along_the_path": 0.98, "atoms_around_the_adatom_A": "Zn 0.00 0.00 0.00; Se 1.22 -1.22 -2.87; Se -0.45 1.66 -2.87; Se -2.10 -1.21 -2.86; Se 2.86 1.65 -2.86; Mo 1.21 0.70 -4.51"}, "other site 1": {"energy_over_the_lowest_site_eV": 0.019, "place": "a hexagon's centre", "nearest_neighbours_A": "3 Se at 3.39", "height_over_the_clean_slab's_outermost_atom_A": 2.8, "most_displaced_atom_of_the_slab": "Se, by 0.01 Å", "adatom's_Bader_charge_e": 0.07, "adatom's_Hirshfeld_moment_muB": 0.0, "highest_filled_and_lowest_empty_level_at_the_sampled_k_points_from_the_vacuum_eV": {"r²SCAN+rVV10": [-5.62, -3.89]}, "atoms_around_the_adatom_A": "Zn 0.00 0.00 0.00; Se 1.66 -0.96 -2.80; Se -0.01 1.92 -2.80; Se -1.67 -0.96 -2.80; Se 3.30 1.91 -2.80; Se -0.01 -3.82 -2.80; Se -3.31 1.91 -2.80"}}, "clean_surface": {"band_edges_on_a_Γ_centred_3x3_mesh_from_the_vacuum_eV": {"r²SCAN+rVV10": [-5.58, -4.01], "HSE06+D3(BJ)": [-5.72, -3.81]}, "the_same_at_the_k_points_of_the_adatom's_runs,_which_can_miss_the_edges": {"r²SCAN+rVV10": [-5.69, -3.86], "HSE06+D3(BJ)": [-5.86, -3.64]}}, "free_atom": {"moment_muB": {"r²SCAN+rVV10": 0.0, "rev-vdW-DF2": 0.0, "PBEsol": 0.0, "HSE06+D3(BJ)": 0.0}}, "run_times": ["r²SCAN+rVV10 scan of a sheet's lattice constant in the DFT code (3 atoms): 17 s on 8 vCPUs (AMD EPYC).", "r²SCAN+rVV10 relaxation of a clean slab (48 atoms): 177 s on 16 vCPUs (AMD EPYC).", "search for sites and paths on the learned potential PET-MAD-S v1.6.0 (49 atoms): 30 s on 8 vCPUs (Intel Xeon).", "r²SCAN+rVV10 single points that steer the search in the DFT code, 5 runs (49 atoms): 9 to 14 s each on one H100.", "search for sites and paths on the learned potential PET-OMat-S v1.0.0, corrected to the DFT points so far, 3 runs (49 atoms): 45 to 208 s each on 8 vCPUs (AMD EPYC, Intel Xeon).", "r²SCAN+rVV10 points that settle a minimum, and its search for lower states, in the DFT code, 2 runs (49 atoms): 30 to 43 s each on one H100.", "r²SCAN+rVV10 points that settle a saddle, and its search for lower states, in the DFT code (49 atoms): 29 s on one H100.", "r²SCAN+rVV10 single point of a clean slab, with the search for lower states, in the DFT code (48 atoms): 176 s on 16 vCPUs (AMD EPYC).", "r²SCAN+rVV10 states of a free atom in the DFT code (1 atoms): 23 s on 8 vCPUs (AMD EPYC).", "r²SCAN+rVV10 single point of a clean slab, for its band edges, in the DFT code (48 atoms): 9 s on one H200.", "r²SCAN+rVV10 single points for the adatom's vibrations in the DFT code, 2 runs (49 atoms): 16 to 18 s each on one H100.", "rev-vdW-DF2 scan of a sheet's lattice constant in the DFT code (3 atoms): 22 s on 8 vCPUs (AMD EPYC).", "rev-vdW-DF2 relaxation of a clean slab, 2 runs (48 atoms): 13 to 74 s each on 16 vCPUs (AMD EPYC).", "rev-vdW-DF2 single point of a clean slab, with the search for lower states, in the DFT code (48 atoms): 49 s on 16 vCPUs (AMD EPYC).", "rev-vdW-DF2 states of a free atom in the DFT code (1 atoms): 14 s on 8 vCPUs (AMD EPYC).", "rev-vdW-DF2 points that settle a minimum, and its search for lower states, in the DFT code, 2 runs (49 atoms): 19 to 22 s each on one H100.", "rev-vdW-DF2 points that settle a saddle, and its search for lower states, in the DFT code (49 atoms): 32 s on one H100.", "PBEsol scan of a sheet's lattice constant in the DFT code (3 atoms): 14 s on 8 vCPUs (AMD EPYC).", "PBEsol relaxation of a clean slab, 2 runs (48 atoms): 9 to 67 s each on 16 vCPUs (AMD EPYC).", "PBEsol single point of a clean slab, with the search for lower states, in the DFT code (48 atoms): 39 s on 16 vCPUs (AMD EPYC).", "PBEsol states of a free atom in the DFT code (1 atoms): 11 s on 8 vCPUs (AMD EPYC).", "PBEsol points that settle a minimum, and its search for lower states, in the DFT code, 2 runs (49 atoms): 22 to 24 s each on one H100.", "PBEsol points that settle a saddle, and its search for lower states, in the DFT code (49 atoms): 27 s on one H100.", "HSE06+D3(BJ) single point of a clean slab, with the search for lower states, in the DFT code (48 atoms): 41 s on one H200.", "HSE06+D3(BJ) states of a free atom in the DFT code (1 atoms): 31 s on 8 vCPUs (AMD EPYC 9755).", "HSE06+D3(BJ) single point of a clean slab, for its band edges, in the DFT code (48 atoms): 15 s on one H200.", "HSE06+D3(BJ) single points, with the search for lower states, in the DFT code (49 atoms): 61 s on one H100.", "RPA single points on PBEsol's orbitals in the DFT code, with no result as it passed its time limit: 7,204 s on one H100.", "RPA single points on PBEsol's orbitals in the DFT code, with no result as it ran out of memory: 99 s on 4 vCPUs (Intel Xeon)."]}